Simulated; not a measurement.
{"formula": "VCuZn", "space_group": "I4mm", "property": "Bader charges", "method": {"name": "r²SCAN, with Bader's analysis of the density", "program": "our DFT code", "known_error": "In our tests on over 100 crystals, our DFT code's and VASP's mean charges of an element differed by 0.01 e in the median, and by about 0.3 e at most, in perchlorates, where our DFT code's match a calculation with all the electrons."}, "notes": ["A Bader charge is not an oxidation state: in a salt it's usually smaller, and in an alloy it also counts how the atoms share the space.", "Our own script averages the atoms' charges, and gives any maximum of the density on a bond between two like atoms of a non-metal or metalloid to those atoms.", "Electrons between the atoms, as in an electride, count as an atom's unless the density has a maximum there.", "The remaining notes are on the crystal's structure and ground state.", "r²SCAN's large moments on V made several metals' volumes over 5% too large in our tests."], "caution": "The crystal's structure or ground state is in some doubt; see the notes after the results.", "structure": {"cell": {"a": 2.672, "c": 10.988}, "sites": [["V", "2a", 0, 0, 0], ["Cu", "2a", 0, 0, 0.3326], ["Zn", "2a", 0, 0, 0.6767]], "relaxed_in": "r²SCAN", "starting_structure": "a calculated one from the Alexandria database"}, "values": {"mean_charges_e": {"V": 0.71, "Cu": -0.47, "Zn": -0.23}, "mean_basin_volumes_Å3": {"V": 11.8, "Cu": 13.7, "Zn": 13.8}}, "ground_state": {"method": "r²SCAN", "program": "our DFT code", "energy_above_hull_meV_per_atom": 21, "magnetic_order": "antiferromagnetic"}, "notes_on_the_results": {"notes": ["The remaining notes are on the crystal's structure and ground state.", "Only some starts reach its moments, and DFT often gives such a metal moments that the real one lacks, so this one's may not be real.", "In its magnetic order, a distortion strains the crystal by up to 0.3%, which is averaged out in the structure that is given."]}, "run_times": {"this_property": ["Our DFT code, r²SCAN single point with Bader charges (6 atoms, 1,200 k-points, spin-polarised): 43 s on 4 vCPUs (AMD EPYC)."]}}